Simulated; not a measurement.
{"material": "amorphous SiO₂/largely crystalline HfO₂ with an oxide layer of 75% Ta and 25% Cs", "family": "dipole layers between amorphous silica and largely crystalline hafnia", "design": {"dopant": "Ta", "codopant": "Cs", "share": 25}, "added_cations_1e14_per_cm2": {"Cs": 1.81, "Ta": 5.44}, "method": "Learned potentials made this structure. NEP89 quenched the two films, and PET-MAD relaxed them, and then, with every mass set to 25 u, melted the middle of the stack at 5000 K, held it at 3200 K for 4.5 ps, cooled it to 1400 K in 9 ps and then to 100 K, and relaxed it. r²SCAN at 500 eV (PAW, Γ point, dipole correction) then relaxed it for up to 12 steps, towards 0.12 eV/Å. Atoms tagged 0 stayed where the potentials put them, and those tagged 2 moved as one body. The undoped stacks' and crystalline oxides' values were calculated beforehand in the DFT code, with the same PAW files. A threshold shift is the vacuum step of a blank, which is the same stack with a layer of HfO₂, less this stack's.", "check_against_measurements": "This method missed its check: for six elements, differences between mean shifts were 0.32 V off, where 0.25 was allowed and predicting no change gives 0.44. That supports a large change's direction, and not its size. The other quantities are unchecked. No measured shift was compared for Cs.", "limits": "There is no silicon channel, gate metal or fixed charge, and the layer was put at the interface by hand. The potentials have no explicit long-range electrostatics. PET-MAD's energies favour large dipoles more than r²SCAN's do, so it probably exaggerates differences between layers. The slab's free faces can set its gap. The melt's height is fixed by an assumed volume for each oxide, which the added thickness mostly repeats.", "note": "This is one small glass. Its step scatters from glass to glass by 0.6 to 1.2 V, depending on the layer, so only the mean of many is a prediction. A state's shares are as the DFT code divides it among the atoms, and another division would give other shares.", "zero_of_the_shifts": "The blank only adds HfO₂ to HfO₂, which should shift nothing, yet its vacuum step lies 0.26 ± 0.05 V from that of the stack with no layer, for an unknown cause. So the zero of these shifts is unsure by about that much, and those from the blank were mostly more negative than the measured ones.", "threshold_shift_of_all_cells_V": {"mean": -0.837, "standard_error": 0.093, "cells": 128, "mean_from_the_stack_with_no_layer": -0.572}, "r2SCAN": {"vacuum_step_hafnia_less_silica_eV": -1.708, "slab_gap_eV": 3.006, "highest_filled_state_shares": {"Si": 0.06, "O": 0.92, "Hf": 0.0, "Ta": 0.0, "Cs": 0.02}, "lowest_empty_state_shares": {"Si": 0.01, "O": 0.35, "Hf": 0.07, "Ta": 0.57, "Cs": 0.0}, "threshold_shift_V": 0.182, "largest_force_left_eV_per_angstrom": 0.095, "dopants": {"Cs": {"effective_coordination_number": 8.07, "oxygen_bond_angstrom": 3.303, "share_of_its_oxygens_on_Si": 0.7, "share_of_its_oxygens_on_Hf": 0.3}, "Ta": {"effective_coordination_number": 4.93, "oxygen_bond_angstrom": 1.934, "share_of_its_oxygens_on_Si": 0.31, "share_of_its_oxygens_on_Hf": 0.62}}, "Si_O_Si_bridges": 43, "oxygens_on_one_Si": 10, "O_O_bonds": 0}, "structure_from_the_learned_potentials": {"cell_angstrom": [10.5, 10.5, 30.0], "elements": "Si Si O O Si O Si O Si Si O O O O O O Si O O Si O O Si O O O O O Si O O O O Si O O Si Si O O Si O Si Si O O Si Si O O O O O O Si O O O O O O O Si O O Si O Si Si O O Si O O O Hf Hf O Hf Hf O Hf Hf O O O O O O Hf O O O O O O O O O Hf Hf O O O Hf Hf O O O Hf O O O O Hf O Hf O O Hf Hf O Hf Hf Hf Hf O O O O O Hf O Hf O O O O O Hf O O O Hf O O Ta O O Cs O O Ta Ta O O O O O Ta O Ta O Cs O O Ta O", "tags": "101011110001111000100001101100000001100111100011101010011100011000010001112212221112122122111221222121121112122221211122121121211122221121211122111111111111111111111111", "positions_angstrom": [[0.366, 6.081, 14.468], [3.743, 7.962, 6.163], [6.7, 9.552, 17.415], [6.683, 7.696, 8.058], [9.527, 6.171, 11.596], [1.307, 7.941, 9.43], [5.451, 8.386, 10.885], [2.693, 5.602, 9.246], [7.82, 4.75, 7.216], [2.595, 2.684, 7.492], [5.491, 1.182, 6.329], [1.878, 0.196, 10.291], [2.286, 3.54, 11.613], [3.858, 8.792, 10.753], [6.24, 9.609, 10.123], [7.615, 5.301, 8.734], [2.109, 6.927, 8.472], [10.08, 1.79, 8.329], [5.903, 6.938, 10.357], [6.416, 6.373, 8.942], [4.412, 10.348, 8.291], [3.906, 3.559, 7.812], [4.159, 0.345, 6.755], [5.795, 8.229, 12.447], [4.532, 2.67, 12.663], [9.396, 4.462, 7.053], [3.887, 4.066, 15.169], [4.419, 0.855, 10.644], [6.806, 7.455, 6.446], [1.114, 6.364, 7.34], [6.284, 1.548, 8.826], [2.072, 2.208, 8.929], [2.573, 7.153, 5.311], [4.028, 4.717, 8.932], [5.128, 5.672, 8.28], [0.153, 5.013, 10.896], [10.273, 8.529, 9.508], [6.64, 1.864, 7.26], [7.368, 5.939, 6.191], [1.051, 4.461, 19.314], [0.664, 1.117, 9.505], [10.235, 6.56, 13.055], [6.164, 9.126, 13.702], [9.496, 8.738, 6.518], [3.752, 9.564, 5.863], [1.523, 3.654, 6.819], [3.225, 10.29, 11.002], [0.875, 3.627, 10.912], [4.512, 4.098, 10.359], [0.493, 5.216, 5.123], [8.161, 5.484, 11.805], [6.892, 3.44, 6.983], [1.757, 5.345, 14.076], [9.544, 8.254, 8.079], [1.056, 6.641, 5.748], [9.626, 7.586, 10.7], [10.196, 10.152, 9.716], [0.188, 2.213, 10.744], [3.296, 7.754, 7.727], [2.926, 1.389, 6.602], [8.011, 1.134, 6.863], [7.709, 8.945, 14.182], [3.347, 5.281, 14.262], [10.473, 7.84, 5.566], [5.292, 7.533, 5.83], [9.605, 1.288, 6.835], [10.063, 10.273, 6.453], [5.415, 0.356, 9.462], [0.107, 3.94, 6.115], [7.954, 8.522, 5.976], [10.096, 2.412, 5.726], [3.873, 3.894, 11.808], [3.506, 2.874, 20.126], [5.729, 9.533, 21.079], [1.984, 4.195, 23.06], [8.704, 0.694, 24.442], [8.377, 2.457, 18.531], [4.702, 7.699, 22.866], [3.457, 0.696, 24.451], [6.118, 2.445, 23.341], [8.413, 9.203, 21.128], [2.712, 9.881, 18.541], [1.685, 2.391, 19.359], [9.955, 4.198, 22.856], [0.692, 2.592, 21.123], [9.954, 0.697, 22.86], [4.753, 2.449, 24.818], [3.565, 5.833, 20.51], [4.703, 0.7, 22.864], [0.871, 5.946, 23.342], [1.869, 3.723, 16.953], [4.691, 1.096, 15.531], [8.57, 4.41, 17.764], [9.952, 7.697, 22.857], [1.983, 7.698, 23.062], [4.722, 0.286, 18.93], [10.001, 2.448, 24.816], [7.561, 9.447, 24.866], [7.561, 5.942, 24.871], [5.75, 0.971, 17.255], [6.118, 9.446, 23.344], [8.425, 6.946, 16.72], [3.387, 8.261, 19.649], [2.311, 2.446, 24.877], [9.688, 7.649, 20.7], [0.066, 4.52, 17.326], [5.985, 5.93, 21.321], [2.312, 9.446, 24.876], [6.398, 7.669, 19.41], [3.456, 7.696, 24.453], [7.233, 0.696, 23.05], [4.703, 4.203, 22.866], [1.983, 0.696, 23.063], [0.33, 6.452, 17.985], [0.87, 2.446, 23.345], [10.323, 2.471, 18.212], [7.393, 5.966, 18.491], [8.753, 5.969, 20.067], [10.002, 9.442, 24.816], [8.707, 7.692, 24.443], [10.012, 4.249, 20.794], [7.56, 2.443, 24.865], [4.404, 1.02, 20.744], [4.877, 7.554, 20.763], [0.87, 9.445, 23.345], [1.956, 6.549, 19.505], [7.233, 4.196, 23.051], [0.921, 8.235, 20.056], [3.787, 9.141, 16.962], [5.764, 2.438, 21.208], [7.23, 7.694, 23.058], [3.456, 4.196, 24.452], [10.002, 5.943, 24.813], [8.706, 4.193, 24.441], [0.605, 6.032, 21.246], [2.426, 0.553, 20.214], [4.753, 5.947, 24.828], [8.423, 3.248, 20.316], [2.31, 5.946, 24.872], [4.983, 4.269, 20.609], [9.064, 9.368, 16.233], [2.383, 1.26, 17.653], [4.755, 9.448, 24.822], [6.116, 5.944, 23.349], [7.315, 2.013, 16.876], [3.763, 6.708, 14.882], [7.37, 8.418, 16.084], [6.056, 4.655, 18.988], [3.012, 10.457, 12.634], [10.425, 9.974, 13.286], [10.126, 4.979, 15.402], [2.523, 1.759, 14.622], [10.232, 8.116, 17.056], [4.233, 7.391, 16.572], [4.018, 5.177, 12.77], [4.645, 2.68, 17.489], [5.7, 0.135, 13.393], [8.91, 8.455, 18.813], [6.022, 6.86, 16.948], [3.199, 2.581, 16.328], [7.431, 0.747, 19.234], [7.346, 9.42, 19.642], [5.564, 8.56, 15.12], [7.219, 4.342, 14.293], [1.063, 9.252, 17.576], [0.491, 7.441, 15.393], [4.066, 1.158, 13.677], [3.109, 6.484, 17.707]]}, "structure_after_r2SCAN": {"cell_angstrom": [10.5, 10.5, 30.0], "elements": "Si Si O O Si O Si O Si Si O O O O O O Si O O Si O O Si O O O O O Si O O O O Si O O Si Si O O Si O Si Si O O Si Si O O O O O O Si O O O O O O O Si O O Si O Si Si O O Si O O O Hf Hf O Hf Hf O Hf Hf O O O O O O Hf O O O O O O O O O Hf Hf O O O Hf Hf O O O Hf O O O O Hf O Hf O O Hf Hf O Hf Hf Hf Hf O O O O O Hf O Hf O O O O O Hf O O O Hf O O Ta O O Cs O O Ta Ta O O O O O Ta O Ta O Cs O O Ta O", "tags": "101011110001111000100001101100000001100111100011101010011100011000010001112212221112122122111221222121121112122221211122121121211122221121211122111111111111111111111111", "positions_angstrom": [[0.545, 6.716, 14.44], [3.743, 7.962, 6.163], [7.036, 10.339, 17.32], [6.683, 7.696, 8.058], [9.53, 6.468, 11.688], [1.324, 7.952, 9.426], [5.449, 8.45, 10.928], [2.681, 5.596, 9.241], [7.82, 4.75, 7.216], [2.595, 2.684, 7.492], [5.491, 1.182, 6.329], [1.859, 0.412, 10.602], [2.285, 3.791, 11.704], [3.857, 8.925, 10.915], [6.223, 9.649, 10.124], [7.615, 5.301, 8.734], [2.109, 6.927, 8.472], [10.08, 1.79, 8.329], [5.861, 6.997, 10.349], [6.416, 6.373, 8.942], [4.412, 10.348, 8.291], [3.906, 3.559, 7.812], [4.159, 0.345, 6.755], [5.904, 8.401, 12.485], [4.589, 2.978, 12.694], [9.396, 4.462, 7.053], [3.969, 4.565, 14.999], [4.432, 0.966, 10.636], [6.806, 7.455, 6.446], [1.114, 6.364, 7.34], [6.284, 1.548, 8.826], [2.072, 2.208, 8.929], [2.573, 7.153, 5.311], [4.028, 4.717, 8.932], [5.128, 5.672, 8.28], [0.127, 5.239, 11.085], [10.318, 8.611, 9.47], [6.64, 1.864, 7.26], [7.368, 5.939, 6.191], [1.459, 5.307, 19.289], [0.722, 1.248, 9.535], [10.259, 7.03, 13.071], [6.341, 9.45, 13.604], [9.496, 8.738, 6.518], [3.752, 9.564, 5.863], [1.523, 3.654, 6.819], [3.266, 10.455, 11.178], [0.854, 3.86, 11.035], [4.518, 4.155, 10.365], [0.493, 5.216, 5.123], [8.168, 5.799, 11.956], [6.892, 3.44, 6.983], [1.946, 6.062, 13.977], [9.544, 8.254, 8.079], [1.056, 6.641, 5.748], [9.612, 7.786, 10.691], [10.351, 10.228, 9.641], [0.208, 2.46, 10.702], [3.296, 7.754, 7.727], [2.926, 1.389, 6.602], [8.011, 1.134, 6.863], [7.886, 9.251, 14.076], [3.52, 5.845, 14.136], [10.473, 7.84, 5.566], [5.292, 7.533, 5.83], [9.605, 1.288, 6.835], [10.063, 10.273, 6.453], [5.392, 0.385, 9.468], [0.107, 3.94, 6.115], [7.954, 8.522, 5.976], [10.096, 2.412, 5.726], [3.888, 4.16, 11.832], [3.884, 3.709, 20.041], [6.098, 10.418, 21.023], [2.382, 5.127, 23.005], [9.102, 1.626, 24.387], [8.676, 3.349, 18.594], [5.101, 8.631, 22.811], [3.855, 1.628, 24.396], [6.516, 3.377, 23.286], [8.801, 10.097, 21.041], [2.951, 10.598, 18.534], [2.053, 3.197, 19.358], [10.353, 5.13, 22.801], [1.088, 3.498, 21.116], [10.352, 1.628, 22.804], [5.151, 3.381, 24.763], [3.934, 6.682, 20.53], [5.101, 1.631, 22.809], [1.269, 6.878, 23.286], [2.153, 4.367, 16.933], [5.16, 1.696, 15.469], [8.948, 5.262, 17.853], [10.35, 8.629, 22.802], [2.382, 8.63, 23.006], [5.006, 1.051, 18.84], [10.4, 3.38, 24.761], [7.96, 10.379, 24.81], [7.959, 6.874, 24.816], [6.138, 1.788, 17.238], [6.516, 10.378, 23.288], [8.701, 7.704, 16.814], [3.796, 9.017, 19.563], [2.709, 3.378, 24.822], [10.127, 8.589, 20.6], [0.428, 5.305, 17.357], [6.38, 6.812, 21.244], [2.71, 10.378, 24.821], [6.798, 8.545, 19.371], [3.854, 8.628, 24.398], [7.631, 1.628, 22.995], [5.101, 5.135, 22.811], [2.381, 1.628, 23.008], [0.689, 7.279, 17.933], [1.268, 3.377, 23.29], [10.627, 3.299, 18.314], [7.728, 6.774, 18.542], [9.146, 6.905, 20.064], [10.4, 10.374, 24.761], [9.105, 8.624, 24.388], [10.398, 5.15, 20.757], [7.958, 3.375, 24.81], [4.785, 1.844, 20.66], [5.27, 8.427, 20.724], [1.268, 10.377, 23.29], [2.36, 7.351, 19.462], [7.632, 5.128, 22.996], [1.365, 9.168, 19.886], [3.951, 9.736, 16.929], [6.123, 3.31, 21.157], [7.628, 8.626, 23.003], [3.854, 5.128, 24.397], [10.4, 6.875, 24.758], [9.104, 5.125, 24.386], [1.002, 6.971, 21.17], [2.803, 1.356, 20.223], [5.151, 6.878, 24.773], [8.794, 4.138, 20.386], [2.708, 6.878, 24.817], [5.323, 5.115, 20.59], [9.301, 10.032, 16.034], [2.632, 1.97, 17.692], [5.153, 10.38, 24.767], [6.514, 6.875, 23.294], [7.659, 2.924, 16.895], [4.1, 7.185, 14.821], [7.602, 9.079, 16.045], [6.432, 5.392, 18.966], [3.205, 10.685, 12.814], [10.489, 10.37, 13.09], [10.397, 5.641, 15.454], [2.794, 2.046, 14.763], [10.528, 8.894, 16.947], [4.494, 8.026, 16.497], [4.082, 5.556, 12.62], [4.903, 3.395, 17.374], [5.912, 0.451, 13.224], [9.327, 9.386, 18.731], [6.293, 7.595, 16.985], [3.424, 3.169, 16.274], [7.648, 1.618, 19.168], [7.727, 10.273, 19.553], [5.747, 9.155, 15.107], [7.27, 4.975, 14.485], [1.335, 10.07, 17.394], [0.71, 8.121, 15.283], [4.306, 1.46, 13.739], [3.447, 7.081, 17.684]]}, "run_times": ["melt and quench of 2 cells with the learned potential PET-MAD, 64 runs (168 atoms): 2,110 to 6,771 s each on 4 vCPUs (AMD EPYC, Intel Xeon).", "r²SCAN relaxation, 128 runs (168 atoms): 144 to 1,174 s each on 16 vCPUs (AMD EPYC, Intel Xeon).", "HSE06 single point, 4 runs (168 atoms): 467 to 1,101 s each on 16 vCPUs (AMD EPYC)."]}